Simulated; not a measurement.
{"material": "ZrH on 3C-SiC(001)", "family": "contacts to silicon carbide", "design": {"semiconductor": "3C-SiC", "face": "(001)", "contact": "ZrH"}, "name": "ZrH on 3C-SiC(001)", "semiconductor": "3C-SiC", "semiconductor_face": "(001)", "contact": "ZrH", "contact_structure": "relaxed from COD 1540981", "contact_space_group": "P4_2/mmc", "spin": "none, so any magnetic order is left out", "terminating_element": null, "segregated_element": null, "method": "Periodic cells of alternating semiconductor and contact, each with two interfaces and its own orientation of the contact, which takes the strain. The learned potential PET-MAD chose each cell's endings and arrangement. Our DFT code then relaxed all but the semiconductor's middle in r²SCAN (PAW, 480 eV). A barrier joins r²SCAN's Fermi level to the bulk's HSE06 band edges through the electrostatic potential in that middle, with spin–orbit coupling in the valence edge. It and the interface energy are means of the cell's two interfaces. The interface energy is against the bulk semiconductor and the strained contact, whose strain energy is the learned potential's, at the chemical potentials given, which are in the middle of any range that is left free, and against the pure element for any added atoms. That with no reservoir has each cell at the potentials that favour it least, of those that the two crystals allow. A relaxation has settled once its forces are under 0.12 eV/Å and the next step promises under 0.03 eV, or once they are under 0.35 eV/Å and two steps have gained under 0.03 eV.", "check_against_measurements": {"summary": "This method failed its comparison with measurements on such contacts. Against 8 published barriers of cleanly laid or reacted contacts on bare 6H-SiC, it was 0.39 eV off (root mean square), and 0.18 eV too high on average. Seven more, on oxygen-covered 3C-SiC, were 0.71 eV too low. Over all 15, the difference between two contacts was 0.51 eV off, which is worse than the 0.41 eV of predicting none, and had the right sign in only 12 of 23 pairs that differ by 0.2 eV or more. Most compounds, and interface energies, are unchecked. The calculated gaps are 0.11 to 0.14 eV under the measured ones in Hara's thesis (Kyoto University). So these values are this method's, and aren't known to be a real contact's.", "properties": {}}, "notes": ["every interface is clean and at 0 K; the search lets the outer 3 to 4 Å of each crystal mix, which for a reactive metal can take up most or all of the contact, as that may be only 11 Å thick", "the search is short and can miss the lowest arrangement, and the barriers have no image lowering or band bending", "the k-mesh is shifted to leave out the zone's centre, so states at a band's very edge aren't sampled; a negative barrier means that the Fermi level lies in the band, and its size is rough", "VASP supplied the band edges' small steps from the k-mesh to the true extrema, and the spin–orbit shift"], "electron_barrier_eV": 0.32, "hole_barrier_eV": 1.9, "hse06_band_gap_eV": 2.22, "interface_energy_J_per_m2": 0.87, "interface_energy_with_no_reservoir_J_per_m2": 1.25, "values_are": "means over the cells", "cells_without_a_result": 0, "barrier_standard_error_eV": 0.19, "barrier_standard_error_is": "from the 0.27 eV by which such a contact's cells usually scatter", "chemical_potentials_against_the_elements_eV": {"Si": -0.36, "C": -0.36, "Zr": -0.49, "H": -0.49}, "cells": [{"contact_face": "(101)", "contact_strains_percent": [3.7, -5.2], "area_angstrom2": 37.9, "formula": "C38H20Si36Zr20", "electron_barrier_eV": 0.48, "hole_barrier_eV": 1.74, "interface_energy_J_per_m2": 0.84, "rough_electron_barriers_at_the_semiconductors_upper_and_lower_faces_from_the_field_in_its_middle_eV": [0.57, 0.4], "k_mesh": [4, 4, 1], "largest_force_eV_per_angstrom": 0.102, "relaxation_settled": true, "thickest_mixed_layer_angstrom": 0.0, "contact_atoms": 40, "contact_atoms_over_3.6_angstrom_from_the_semiconductors": 25, "structure_from_the_learned_potential": {"lattice_angstrom": [[6.157, 0.0, 0.0], [0.0, 6.157, 0.0], [2.921, 1.52, 33.572]], "species": ["H", "H", "H", "H", "H", "H", "Zr", "Zr", "Zr", "Zr", "C", "C", "C", "C", "Si", "Si", "Si", "Si", "C", "C", "C", "C", "Si", "Si", "Si", "Si", "C", "C", "C", "C", "Si", "Si", "Si", "Si", "C", "C", "C", "C", "Si", "Si", "Si", "Si", "C", "C", "C", "C", "Si", "Si", "Si", "Si", "C", "C", "C", "C", "Si", "Si", "Si", "Si", "C", "C", "C", "C", "Si", "Si", "Si", "Si", "C", "C", "C", "C", "Si", "Si", "Si", "Si", "C", "C", "C", "C", "Si", "Si", "Si", "Si", "C", "C", "Zr", "Zr", "Zr", "Zr", "H", "H", "H", "H", "H", "H", "Zr", "Zr", "Zr", "Zr", "H", "H", "H", "H", "Zr", "Zr", "Zr", "Zr", "H", "H", "H", "H", "Zr", "Zr", "Zr", "Zr"], "cartesian_positions_angstrom": [[3.676, -0.0, -14.241], [3.676, 3.069, -14.239], [2.884, 4.617, -12.682], [1.543, 1.543, -11.976], [4.938, 1.524, -11.574], [4.953, 4.603, -11.534], [-0.001, 0.003, -10.874], [0.0, 3.053, -10.875], [3.089, 4.613, -10.576], [3.093, 1.535, -10.558], [1.607, 3.081, -9.343], [1.607, 6.159, -9.342], [4.546, 6.151, -9.337], [4.546, 3.082, -9.337], [6.154, 3.084, -8.208], [6.154, 6.16, -8.208], [3.075, 6.16, -8.156], [3.075, 3.08, -8.156], [6.157, 1.543, -7.106], [0.001, 4.621, -7.106], [3.078, 1.542, -7.048], [3.078, 4.62, -7.049], [4.624, 1.541, -5.99], [4.624, 4.62, -5.99], [1.534, 1.541, -5.989], [1.534, 4.62, -5.989], [1.533, 0.001, -4.901], [1.533, 3.08, -4.9], [4.623, 0.002, -4.901], [4.623, 3.08, -4.901], [3.079, 3.079, -3.81], [3.079, 0.0, -3.81], [6.157, 3.079, -3.81], [6.157, 0.0, -3.81], [3.079, 4.618, -2.721], [3.079, 1.539, -2.721], [6.157, 4.618, -2.721], [6.157, 1.539, -2.721], [4.618, 1.539, -1.633], [4.618, 4.618, -1.633], [1.539, 1.539, -1.633], [1.539, 4.618, -1.633], [4.618, 3.079, -0.544], [4.618, 0.0, -0.544], [1.539, 3.079, -0.544], [1.539, 0.0, -0.544], [0.0, 0.0, 0.544], [0.0, 3.079, 0.544], [3.079, 0.0, 0.544], [3.079, 3.079, 0.544], [0.0, 1.539, 1.633], [0.0, 4.618, 1.633], [3.079, 1.539, 1.633], [3.079, 4.618, 1.633], [1.539, 4.618, 2.721], [1.539, 1.539, 2.721], [4.618, 4.618, 2.721], [4.618, 1.539, 2.721], [1.539, 0.0, 3.81], [1.539, 3.079, 3.81], [4.618, 0.0, 3.81], [4.618, 3.079, 3.81], [3.078, 3.075, 4.897], [3.078, -0.001, 4.896], [6.158, 3.073, 4.905], [6.158, 0.001, 4.905], [3.076, 4.616, 5.98], [3.077, 1.536, 5.986], [0.0, 4.616, 5.989], [0.005, 1.537, 6.01], [4.609, 4.614, 7.068], [1.542, 4.613, 7.076], [4.6, 1.536, 7.084], [1.56, 1.537, 7.102], [4.6, 6.151, 8.156], [4.6, 3.076, 8.157], [1.539, 3.083, 8.176], [1.54, 6.145, 8.174], [6.128, 3.074, 9.243], [6.129, 6.151, 9.243], [3.083, 3.267, 9.316], [3.083, 5.962, 9.315], [-0.008, 1.535, 10.365], [0.004, 4.614, 10.367], [4.063, 1.537, 11.594], [4.048, 4.615, 11.614], [0.948, 0.002, 11.782], [0.948, 3.074, 11.781], [2.151, 1.534, 12.392], [2.144, 4.613, 12.413], [5.15, -0.003, 12.441], [5.15, 3.068, 12.441], [1.042, 6.145, 13.842], [1.044, 3.066, 13.841], [2.204, 1.53, 14.517], [2.198, 4.608, 14.526], [5.246, 3.066, 14.505], [5.244, 6.147, 14.507], [3.313, 3.067, 15.213], [3.311, 6.146, 15.213], [5.408, 3.062, 16.554], [5.404, 6.14, 16.557], [0.37, 1.524, 17.23], [0.369, 4.603, 17.232], [3.468, 3.062, 17.264], [3.462, 6.142, 17.267], [1.52, 3.062, 17.916], [1.515, 6.14, 17.937], [3.554, 3.057, 19.348], [3.585, 6.137, 19.348], [4.685, 1.534, 20.085], [4.684, 4.586, 20.085], [1.602, 3.055, 19.995], [1.635, 6.135, 20.025]]}, "structure_relaxed_in_r2scan": {"lattice_angstrom": [[6.157, 0.0, 0.0], [0.0, 6.157, 0.0], [2.987, 1.533, 33.522]], "species": ["H", "H", "H", "H", "H", "H", "Zr", "Zr", "Zr", "Zr", "C", "C", "C", "C", "Si", "Si", "Si", "Si", "C", "C", "C", "C", "Si", "Si", "Si", "Si", "C", "C", "C", "C", "Si", "Si", "Si", "Si", "C", "C", "C", "C", "Si", "Si", "Si", "Si", "C", "C", "C", "C", "Si", "Si", "Si", "Si", "C", "C", "C", "C", "Si", "Si", "Si", "Si", "C", "C", "C", "C", "Si", "Si", "Si", "Si", "C", "C", "C", "C", "Si", "Si", "Si", "Si", "C", "C", "C", "C", "Si", "Si", "Si", "Si", "C", "C", "Zr", "Zr", "Zr", "Zr", "H", "H", "H", "H", "H", "H", "Zr", "Zr", "Zr", "Zr", "H", "H", "H", "H", "Zr", "Zr", "Zr", "Zr", "H", "H", "H", "H", "Zr", "Zr", "Zr", "Zr"], "cartesian_positions_angstrom": [[3.705, -0.006, -14.234], [3.704, 3.07, -14.235], [2.95, 4.611, -12.688], [1.404, 1.533, -11.919], [4.934, 1.532, -11.557], [4.944, 4.61, -11.541], [0.0, -0.004, -10.903], [0.001, 3.068, -10.904], [3.076, 4.61, -10.529], [3.059, 1.532, -10.536], [1.608, 3.078, -9.343], [1.608, 6.15, -9.343], [4.55, 6.151, -9.351], [4.549, 3.076, -9.351], [6.163, 3.08, -8.221], [6.163, 6.149, -8.22], [3.08, 6.152, -8.146], [3.08, 3.076, -8.146], [6.154, 1.535, -7.119], [0.0, 4.614, -7.113], [3.081, 1.535, -7.057], [3.076, 4.614, -7.051], [4.628, 1.537, -5.99], [4.628, 4.616, -5.995], [1.529, 1.537, -5.995], [1.527, 4.616, -5.99], [1.533, -0.001, -4.903], [1.533, 3.075, -4.903], [4.624, -0.005, -4.903], [4.624, 3.079, -4.903], [3.079, 3.079, -3.81], [3.079, 0.0, -3.81], [6.157, 3.079, -3.81], [6.157, 0.0, -3.81], [3.079, 4.618, -2.721], [3.079, 1.539, -2.721], [6.157, 4.618, -2.721], [6.157, 1.539, -2.721], [4.618, 1.539, -1.633], [4.618, 4.618, -1.633], [1.539, 1.539, -1.633], [1.539, 4.618, -1.633], [4.618, 3.079, -0.544], [4.618, 0.0, -0.544], [1.539, 3.079, -0.544], [1.539, 0.0, -0.544], [0.0, 0.0, 0.544], [0.0, 3.079, 0.544], [3.079, 0.0, 0.544], [3.079, 3.079, 0.544], [0.0, 1.539, 1.633], [0.0, 4.618, 1.633], [3.079, 1.539, 1.633], [3.079, 4.618, 1.633], [1.539, 4.618, 2.721], [1.539, 1.539, 2.721], [4.618, 4.618, 2.721], [4.618, 1.539, 2.721], [1.539, 0.0, 3.81], [1.539, 3.079, 3.81], [4.618, 0.0, 3.81], [4.618, 3.079, 3.81], [3.076, 3.077, 4.901], [3.076, -0.004, 4.901], [6.161, 3.077, 4.908], [6.161, -0.003, 4.908], [3.069, 4.616, 5.988], [3.072, 1.537, 5.986], [0.005, 4.616, 6.001], [0.004, 1.538, 6.003], [4.605, 4.611, 7.069], [1.546, 4.615, 7.103], [4.602, 1.533, 7.074], [1.553, 1.538, 7.105], [4.599, 6.151, 8.151], [4.599, 3.072, 8.151], [1.536, 3.079, 8.201], [1.537, 6.154, 8.199], [6.108, 3.076, 9.227], [6.109, 6.152, 9.227], [3.094, 3.146, 9.339], [3.094, 6.082, 9.338], [-0.054, 1.536, 10.355], [-0.043, 4.614, 10.359], [4.076, 1.536, 11.616], [4.083, 4.615, 11.636], [0.943, -0.001, 11.745], [0.944, 3.072, 11.743], [2.149, 1.535, 12.339], [2.148, 4.614, 12.343], [5.184, 0.001, 12.446], [5.184, 3.07, 12.446], [1.111, 6.15, 13.798], [1.11, 3.071, 13.796], [2.255, 1.532, 14.504], [2.253, 4.609, 14.508], [5.33, 3.068, 14.5], [5.332, 6.149, 14.5], [3.399, 3.07, 15.194], [3.401, 6.148, 15.19], [5.469, 3.066, 16.536], [5.469, 6.145, 16.532], [0.47, 1.526, 17.182], [0.469, 4.606, 17.182], [3.543, 3.066, 17.236], [3.546, 6.146, 17.235], [1.597, 3.066, 17.896], [1.597, 6.144, 17.902], [3.662, 3.066, 19.293], [3.654, 6.145, 19.266], [4.783, 1.527, 20.062], [4.783, 4.605, 20.062], [1.686, 3.066, 19.945], [1.718, 6.144, 19.964]]}}, {"contact_face": "(001)", "contact_strains_percent": [-5.2, -5.2], "area_angstrom2": 37.9, "formula": "C44H21Si40Zr24", "electron_barrier_eV": 0.16, "hole_barrier_eV": 2.06, "interface_energy_J_per_m2": 0.9, "k_mesh": [4, 4, 1], "largest_force_eV_per_angstrom": 0.063, "relaxation_settled": true, "thickest_mixed_layer_angstrom": 0.0, "contact_atoms": 45, "contact_atoms_over_3.6_angstrom_from_the_semiconductors": 28, "structure_from_the_learned_potential": {"lattice_angstrom": [[6.157, 0.0, 0.0], [0.0, 6.157, 0.0], [-1.543, 1.528, 37.533]], "species": ["Zr", "Zr", "Zr", "Zr", "H", "H", "H", "H", "H", "Zr", "Zr", "Zr", "Zr", "C", "C", "C", "C", "Si", "Si", "Si", "Si", "C", "C", "C", "C", "Si", "Si", "Si", "Si", "C", "C", "C", "C", "Si", "Si", "Si", "Si", "C", "C", "C", "C", "Si", "Si", "Si", "Si", "C", "C", "C", "C", "Si", "Si", "Si", "Si", "C", "C", "C", "C", "Si", "Si", "Si", "Si", "C", "C", "C", "C", "Si", "Si", "Si", "Si", "C", "C", "C", "C", "Si", "Si", "Si", "Si", "C", "C", "C", "C", "Si", "Si", "Si", "Si", "C", "C", "C", "C", "Si", "Si", "Si", "Si", "C", "C", "C", "C", "Zr", "Zr", "Zr", "Zr", "H", "H", "H", "H", "Zr", "Zr", "Zr", "Zr", "H", "H", "H", "H", "Zr", "Zr", "Zr", "Zr", "H", "H", "H", "H", "Zr", "Zr", "Zr", "Zr", "H", "H", "H", "H"], "cartesian_positions_angstrom": [[0.027, 1.538, -15.449], [3.056, 1.537, -15.448], [3.069, 4.615, -15.438], [0.01, 4.616, -15.438], [0.015, 6.148, -14.085], [3.067, 6.147, -14.085], [0.014, 3.084, -14.085], [3.066, 3.084, -14.084], [4.619, 1.54, -14.068], [1.541, 3.081, -12.708], [1.543, 6.158, -12.708], [4.621, 6.155, -12.694], [4.62, 3.088, -12.693], [3.077, 1.544, -11.543], [-0.001, 1.545, -11.542], [3.082, 4.623, -11.539], [6.151, 4.623, -11.539], [1.539, 1.544, -10.363], [4.618, 1.544, -10.361], [1.54, 4.622, -10.361], [4.618, 4.623, -10.347], [1.539, 3.084, -9.254], [1.538, 6.163, -9.254], [4.617, 0.007, -9.249], [4.617, 3.082, -9.249], [3.076, 0.004, -8.168], [0.001, 3.082, -8.168], [0.0, 0.004, -8.167], [3.077, 3.083, -8.168], [0.0, 4.621, -7.082], [3.077, 4.622, -7.082], [3.077, 1.543, -7.083], [-0.0, 1.543, -7.082], [4.618, 4.62, -5.989], [1.539, 4.62, -5.988], [4.617, 1.541, -5.99], [1.539, 1.541, -5.988], [1.539, 0.002, -4.902], [1.539, 3.08, -4.902], [4.618, 0.002, -4.903], [4.618, 3.08, -4.902], [3.079, 3.079, -3.81], [3.079, 0.0, -3.81], [6.157, 3.079, -3.81], [6.157, 0.0, -3.81], [3.079, 4.618, -2.721], [3.079, 1.539, -2.721], [6.157, 4.618, -2.721], [6.157, 1.539, -2.721], [4.618, 1.539, -1.633], [4.618, 4.618, -1.633], [1.539, 1.539, -1.633], [1.539, 4.618, -1.633], [4.618, 3.079, -0.544], [4.618, 0.0, -0.544], [1.539, 3.079, -0.544], [1.539, 0.0, -0.544], [0.0, 0.0, 0.544], [0.0, 3.079, 0.544], [3.079, 0.0, 0.544], [3.079, 3.079, 0.544], [0.0, 1.539, 1.633], [0.0, 4.618, 1.633], [3.079, 1.539, 1.633], [3.079, 4.618, 1.633], [1.539, 4.618, 2.721], [1.539, 1.539, 2.721], [4.618, 4.618, 2.721], [4.618, 1.539, 2.721], [1.539, 0.0, 3.81], [1.539, 3.079, 3.81], [4.618, 0.0, 3.81], [4.618, 3.079, 3.81], [3.079, 3.076, 4.897], [3.079, -0.002, 4.897], [6.157, 3.075, 4.897], [6.158, -0.002, 4.897], [0.0, 4.615, 5.989], [3.079, 4.615, 5.99], [3.079, 1.536, 5.99], [6.157, 1.536, 5.99], [1.54, 4.614, 7.076], [4.619, 4.613, 7.076], [1.54, 1.535, 7.077], [4.618, 1.535, 7.077], [4.618, -0.005, 8.16], [1.539, -0.005, 8.16], [1.539, 3.075, 8.16], [4.618, 3.074, 8.16], [6.158, -0.005, 9.267], [3.079, 3.074, 9.267], [0.001, 3.074, 9.267], [3.079, -0.004, 9.268], [3.078, 4.615, 10.447], [3.078, 1.536, 10.447], [6.156, 1.536, 10.447], [6.156, 4.615, 10.447], [4.617, -0.004, 11.61], [4.617, 3.074, 11.61], [1.539, -0.004, 11.61], [1.539, 3.074, 11.61], [4.618, 4.61, 12.979], [4.618, 1.531, 12.979], [1.539, 1.531, 12.979], [1.539, 4.61, 12.979], [3.077, 1.531, 14.321], [6.156, 4.61, 14.322], [6.156, 1.531, 14.322], [3.077, 4.61, 14.321], [1.539, 4.608, 15.616], [1.539, 1.53, 15.616], [4.617, 4.608, 15.616], [4.617, 1.53, 15.616], [1.54, 6.148, 16.912], [1.539, 3.069, 16.913], [4.614, 6.148, 16.913], [4.615, 3.069, 16.913], [1.539, 4.609, 18.211], [1.54, 1.528, 18.212], [4.615, 4.608, 18.212], [4.615, 1.528, 18.212], [3.076, 4.609, 19.507], [3.076, 1.525, 19.508], [6.154, 4.603, 19.508], [6.155, 1.531, 19.508], [1.536, 4.6, 20.807], [1.535, 1.53, 20.807], [4.617, 4.6, 20.806], [4.618, 1.531, 20.807]]}, "structure_relaxed_in_r2scan": {"lattice_angstrom": [[6.157, 0.0, 0.0], [0.0, 6.157, 0.0], [-1.542, 1.527, 37.584]], "species": ["Zr", "Zr", "Zr", "Zr", "H", "H", "H", "H", "H", "Zr", "Zr", "Zr", "Zr", "C", "C", "C", "C", "Si", "Si", "Si", "Si", "C", "C", "C", "C", "Si", "Si", "Si", "Si", "C", "C", "C", "C", "Si", "Si", "Si", "Si", "C", "C", "C", "C", "Si", "Si", "Si", "Si", "C", "C", "C", "C", "Si", "Si", "Si", "Si", "C", "C", "C", "C", "Si", "Si", "Si", "Si", "C", "C", "C", "C", "Si", "Si", "Si", "Si", "C", "C", "C", "C", "Si", "Si", "Si", "Si", "C", "C", "C", "C", "Si", "Si", "Si", "Si", "C", "C", "C", "C", "Si", "Si", "Si", "Si", "C", "C", "C", "C", "Zr", "Zr", "Zr", "Zr", "H", "H", "H", "H", "Zr", "Zr", "Zr", "Zr", "H", "H", "H", "H", "Zr", "Zr", "Zr", "Zr", "H", "H", "H", "H", "Zr", "Zr", "Zr", "Zr", "H", "H", "H", "H"], "cartesian_positions_angstrom": [[0.024, 1.54, -15.442], [3.057, 1.54, -15.442], [3.075, 4.618, -15.439], [0.004, 4.619, -15.439], [0.017, 6.143, -14.069], [3.063, 6.143, -14.069], [0.017, 3.095, -14.069], [3.063, 3.095, -14.069], [4.619, 1.54, -14.019], [1.54, 3.079, -12.702], [1.54, 6.158, -12.702], [4.618, 6.146, -12.7], [4.618, 3.092, -12.7], [3.08, 1.54, -11.546], [-0.0, 1.54, -11.546], [3.081, 4.619, -11.542], [6.155, 4.619, -11.542], [1.54, 1.54, -10.372], [4.618, 1.54, -10.377], [1.54, 4.619, -10.366], [4.618, 4.619, -10.357], [1.539, 3.079, -9.262], [1.54, 6.159, -9.262], [4.618, 0.004, -9.261], [4.618, 3.077, -9.262], [3.079, 0.002, -8.177], [0.0, 3.078, -8.177], [0.0, 0.002, -8.177], [3.079, 3.078, -8.177], [0.0, 4.619, -7.085], [3.079, 4.618, -7.085], [3.078, 1.54, -7.084], [0.0, 1.54, -7.083], [4.618, 4.618, -5.994], [1.539, 4.618, -5.994], [4.618, 1.54, -5.994], [1.539, 1.54, -5.993], [1.539, 0.0, -4.901], [1.539, 3.079, -4.901], [4.618, 0.0, -4.901], [4.618, 3.079, -4.901], [3.079, 3.079, -3.81], [3.079, 0.0, -3.81], [6.157, 3.079, -3.81], [6.157, 0.0, -3.81], [3.079, 4.618, -2.721], [3.079, 1.539, -2.721], [6.157, 4.618, -2.721], [6.157, 1.539, -2.721], [4.618, 1.539, -1.633], [4.618, 4.618, -1.633], [1.539, 1.539, -1.633], [1.539, 4.618, -1.633], [4.618, 3.079, -0.544], [4.618, 0.0, -0.544], [1.539, 3.079, -0.544], [1.539, 0.0, -0.544], [0.0, 0.0, 0.544], [0.0, 3.079, 0.544], [3.079, 0.0, 0.544], [3.079, 3.079, 0.544], [0.0, 1.539, 1.633], [0.0, 4.618, 1.633], [3.079, 1.539, 1.633], [3.079, 4.618, 1.633], [1.539, 4.618, 2.721], [1.539, 1.539, 2.721], [4.618, 4.618, 2.721], [4.618, 1.539, 2.721], [1.539, 0.0, 3.81], [1.539, 3.079, 3.81], [4.618, 0.0, 3.81], [4.618, 3.079, 3.81], [3.078, 3.078, 4.903], [3.078, -0.001, 4.903], [6.157, 3.078, 4.903], [6.157, -0.001, 4.903], [0.001, 4.617, 5.993], [3.079, 4.617, 5.993], [3.079, 1.538, 5.993], [6.158, 1.538, 5.993], [1.54, 4.616, 7.085], [4.618, 4.616, 7.085], [1.54, 1.538, 7.085], [4.618, 1.538, 7.085], [4.618, -0.002, 8.17], [1.54, -0.002, 8.17], [1.54, 3.077, 8.17], [4.618, 3.077, 8.17], [6.157, -0.003, 9.275], [3.079, 3.076, 9.275], [0.0, 3.076, 9.275], [3.079, -0.003, 9.275], [3.079, 4.614, 10.446], [3.079, 1.537, 10.447], [6.157, 1.536, 10.446], [6.157, 4.615, 10.446], [4.618, -0.004, 11.601], [4.618, 3.074, 11.603], [1.539, -0.004, 11.601], [1.539, 3.074, 11.603], [4.616, 4.613, 12.95], [4.616, 1.534, 12.95], [1.54, 1.534, 12.95], [1.54, 4.613, 12.95], [3.078, 1.534, 14.304], [6.156, 4.611, 14.302], [6.156, 1.532, 14.302], [3.078, 4.609, 14.304], [1.537, 4.607, 15.602], [1.537, 1.532, 15.602], [4.618, 4.607, 15.602], [4.619, 1.532, 15.602], [1.537, 6.148, 16.904], [1.536, 3.07, 16.909], [4.618, 6.148, 16.904], [4.619, 3.07, 16.909], [1.54, 4.61, 18.218], [1.54, 1.529, 18.218], [4.615, 4.61, 18.218], [4.615, 1.529, 18.218], [3.077, 4.604, 19.53], [3.078, 1.532, 19.531], [6.156, 4.597, 19.53], [6.156, 1.54, 19.529], [1.539, 4.603, 20.842], [1.538, 1.531, 20.842], [4.616, 4.603, 20.842], [4.616, 1.531, 20.842]]}}], "notes_on_the_results": {"notes": ["the search could add or remove atoms at the chemical potentials given, as if from a reservoir, and the interface energy includes what that gained; had the two crystals been their only source, with pure elements left over, the same cells would give 1.25 J/m², or less if those elements reacted in turn"]}, "run_times": ["structure search with the learned potential PET-MAD, 5 runs (114 to 171 atoms): 477 to 716 s each on 16 vCPUs (AMD EPYC, Intel Xeon).", "r²SCAN relaxation in our DFT code, 2 runs (114 to 129 atoms): 74 to 175 s each on 16 vCPUs (AMD EPYC, Intel Xeon).", "r²SCAN single point in our DFT code (114 atoms): 170 s on 16 vCPUs (AMD EPYC).", "r²SCAN single point in our DFT code (129 atoms): 63 s on 16 vCPUs (AMD EPYC)."]}